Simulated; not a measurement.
{"material": "amorphous Sc₀.₆Si₀.₄O₁.₇ on 4H-SiC", "family": "amorphous insulators on GaN and silicon carbide", "design": {"channel": "4H-SiC", "host": "Sc", "guest": "Si", "share": 0.4, "nitrogen": 0}, "what": "one periodic stack of amorphous Sc₀.₆Si₀.₄O₁.₇ and 4H-SiC(0001), with two interfaces", "formula": "Sc24C120H24O80Si136", "method": "Quenched from the melt with the learned potential PET-MAD, and partly relaxed in r²SCAN with the channel's inner planes held. The barriers use this stack's line-up, HSE06 edges for the channel, and dielectric-dependent PBE0 edges for the vibrating glass. The channel is two mirrored halves, whose backs are capped with hydrogen and face each other across a gap.", "check_against_measurements": {"summary": "Barriers for holes were compared with 18 photoemission values from three groups, mostly of simple oxides on GaN. A change of insulator within one group's values was 0.63 eV off, against 1.03 eV for predicting no change, but among the metal oxides alone it was hardly better than predicting no change. Barriers for electrons failed the same check (1.6 eV off, no better than no change), and oxynitrides, the interface's own dipole and the other properties are unchecked.", "properties": {"barrier for holes": {"bar": "missed, with an error in a change of 0.63 eV, where 0.5 was allowed and predicting no change gives 1.03", "least_change_taken_as_resolved": "0.65 eV"}}, "failed": {"barrier for electrons": "an error in a change of 1.63 eV, against a bar of 0.50 and 1.60 for predicting no change"}}, "known_limit": "Against 12 measured cases on GaN and SiC, ten of this method's conduction edges were within about 0.8 eV, as often high as low. MgO's was about 3 eV too low, and that of an oxide of Al and Ti 1.5 eV too high. So a change in the barrier for electrons between insulators was no better than predicting none.", "caveats": ["By our own rule, a cell is partly crystallised if its cations' strongest Bragg peak is over half a perfect crystal's. Glassy ones have 0.15 to 0.4 of it, and some lie between.", "The hybrid's gaps of these glasses can miss those of real films by about 2 eV either way. Silica's is 9.9 eV against a measured 8.9 (Afanas'ev and Stesmans, 2000), and MgO's barriers on GaN are 2.3 eV for holes and 0.1 for electrons, against a measured 1.2 and 2.8 (Supardan and colleagues, 2019)."], "quench_ps": 13.8, "partly_crystallised": false, "strongest_bragg_peak_of_the_cations": 0.208, "barriers_ev": {"electrons": 1.941, "holes": 1.962}, "r2scan_gap_at_one_k_point_ev": 2.686, "largest_force_left_ev_angstrom": 0.068, "structure_from_learned_potential": {"lattice_angstrom": [[9.228, 5.328, 0.0], [-9.228, 5.328, 0.0], [0.0, 0.0, 46.035]], "sites_fractional": [["Si", 0.9959, 0.5016, 0.5964], ["Si", 0.173, 0.8406, 0.5943], ["Si", 0.0003, 0.0053, 0.5944], ["Si", 0.168, 0.3415, 0.5947], ["Si", 0.3372, 0.6725, 0.5963], ["Si", 0.3288, 0.1703, 0.5953], ["Si", 0.4994, 0.5007, 0.5949], ["Si", 0.6668, 0.8332, 0.5956], ["Si", 0.5026, 0.0088, 0.5966], ["Si", 0.6648, 0.3344, 0.5959], ["Si", 0.8366, 0.6691, 0.5953], ["Si", 0.8327, 0.1681, 0.596], ["C", 0.1657, 0.668, 0.583], ["C", 0.3355, 0.0066, 0.5814], ["C", 0.1651, 0.1718, 0.5811], ["C", 0.3353, 0.505, 0.5813], ["C", 0.5018, 0.8392, 0.5825], ["C", 0.4982, 0.3332, 0.582], ["C", 0.6685, 0.667, 0.582], ["C", 0.8333, 0.0023, 0.5818], ["C", 0.6696, 0.1712, 0.5818], ["C", 0.8322, 0.5015, 0.5818], ["C", 0.0023, 0.8378, 0.5822], ["C", 0.9984, 0.3369, 0.5825], ["Si", 0.1663, 0.6664, 0.5411], ["Si", 0.3341, 0.0015, 0.5406], ["Si", 0.1665, 0.1676, 0.5403], ["Si", 0.3338, 0.501, 0.5406], ["Si", 0.5003, 0.8345, 0.5412], ["Si", 0.4995, 0.3328, 0.5407], ["Si", 0.6669, 0.6665, 0.5408], ["Si", 0.8331, 0.0006, 0.5407], ["Si", 0.6672, 0.1673, 0.5409], ["Si", 0.833, 0.4999, 0.5407], ["Si", 0.0002, 0.834, 0.5406], ["Si", 0.9993, 0.3341, 0.5409], ["C", 0.1667, 0.5, 0.527], ["C", 0.3333, 0.8333, 0.527], ["C", 0.1667, 1.0, 0.527], ["C", 0.3333, 0.3333, 0.527], ["C", 0.5, 0.6667, 0.527], ["C", 0.5, 0.1667, 0.527], ["C", 0.6667, 0.5, 0.527], ["C", 0.8333, 0.8333, 0.527], ["C", 0.6667, 1.0, 0.527], ["C", 0.8333, 0.3333, 0.527], ["C", 0.0, 0.6667, 0.527], ["C", 0.0, 0.1667, 0.527], ["Si", 0.1667, 0.5, 0.4859], ["Si", 0.3333, 0.8333, 0.4859], ["Si", 0.1667, 1.0, 0.4859], ["Si", 0.3333, 0.3333, 0.4859], ["Si", 0.5, 0.6667, 0.4859], ["Si", 0.5, 0.1667, 0.4859], ["Si", 0.6667, 0.5, 0.4859], ["Si", 0.8333, 0.8333, 0.4859], ["Si", 0.6667, 1.0, 0.4859], ["Si", 0.8333, 0.3333, 0.4859], ["Si", 0.0, 0.6667, 0.4859], ["Si", 0.0, 0.1667, 0.4859], ["C", 0.1667, 0.6667, 0.4722], ["C", 0.3333, 0.0, 0.4722], ["C", 0.1667, 0.1667, 0.4722], ["C", 0.3333, 0.5, 0.4722], ["C", 0.5, 0.8333, 0.4722], ["C", 0.5, 0.3333, 0.4722], ["C", 0.6667, 0.6667, 0.4722], ["C", 0.8333, 0.0, 0.4722], ["C", 0.6667, 0.1667, 0.4722], ["C", 0.8333, 0.5, 0.4722], ["C", 0.0, 0.8333, 0.4722], ["C", 0.0, 0.3333, 0.4722], ["Si", 0.1667, 0.6667, 0.4312], ["Si", 0.3333, 0.0, 0.4312], ["Si", 0.1667, 0.1667, 0.4312], ["Si", 0.3333, 0.5, 0.4312], ["Si", 0.5, 0.8333, 0.4312], ["Si", 0.5, 0.3333, 0.4312], ["Si", 0.6667, 0.6667, 0.4312], ["Si", 0.8333, 0.0, 0.4312], ["Si", 0.6667, 0.1667, 0.4312], ["Si", 0.8333, 0.5, 0.4312], ["Si", 0.0, 0.8333, 0.4312], ["Si", 0.0, 0.3333, 0.4312], ["C", 1.0, 0.5, 0.4176], ["C", 0.1667, 0.8333, 0.4176], ["C", 0.0, 0.0, 0.4176], ["C", 0.1667, 0.3333, 0.4176], ["C", 0.3333, 0.6667, 0.4176], ["C", 0.3333, 0.1667, 0.4176], ["C", 0.5, 0.5, 0.4176], ["C", 0.6667, 0.8333, 0.4176], ["C", 0.5, 1.0, 0.4176], ["C", 0.6667, 0.3333, 0.4176], ["C", 0.8333, 0.6667, 0.4176], ["C", 0.8333, 0.1667, 0.4176], ["Si", 1.0, 0.5, 0.3765], ["Si", 0.1667, 0.8333, 0.3765], ["Si", 0.0, 0.0, 0.3765], ["Si", 0.1667, 0.3333, 0.3765], ["Si", 0.3333, 0.6667, 0.3765], ["Si", 0.3333, 0.1667, 0.3765], ["Si", 0.5, 0.5, 0.3765], ["Si", 0.6667, 0.8333, 0.3765], ["Si", 0.5, 1.0, 0.3765], ["Si", 0.6667, 0.3333, 0.3765], ["Si", 0.8333, 0.6667, 0.3765], ["Si", 0.8333, 0.1667, 0.3765], ["C", 0.1667, 0.6667, 0.3628], ["C", 0.3333, 0.0, 0.3628], ["C", 0.1667, 0.1667, 0.3628], ["C", 0.3333, 0.5, 0.3628], ["C", 0.5, 0.8333, 0.3628], ["C", 0.5, 0.3333, 0.3628], ["C", 0.6667, 0.6667, 0.3628], ["C", 0.8333, 0.0, 0.3628], ["C", 0.6667, 0.1667, 0.3628], ["C", 0.8333, 0.5, 0.3628], ["C", 0.0, 0.8333, 0.3628], ["C", 0.0, 0.3333, 0.3628], ["H", 0.1667, 0.6667, 0.3396], ["H", 0.3333, 0.0, 0.3396], ["H", 0.1667, 0.1667, 0.3396], ["H", 0.3333, 0.5, 0.3396], ["H", 0.5, 0.8333, 0.3396], ["H", 0.5, 0.3333, 0.3396], ["H", 0.6667, 0.6667, 0.3396], ["H", 0.8333, 0.0, 0.3396], ["H", 0.6667, 0.1667, 0.3396], ["H", 0.8333, 0.5, 0.3396], ["H", 0.0, 0.8333, 0.3396], ["H", 0.0, 0.3333, 0.3396], ["Si", 0.002, 0.5021, 0.0001], ["Si", 0.1687, 0.8386, 0.9975], ["Si", 0.9948, 0.0013, 0.9991], ["Si", 0.167, 0.3361, 0.0006], ["Si", 0.3313, 0.6655, 0.0009], ["Si", 0.3349, 0.1685, 0.0015], ["Si", 0.4998, 0.4984, 0.0005], ["Si", 0.6652, 0.8355, 0.0014], ["Si", 0.4986, 0.999, 0.9997], ["Si", 0.6646, 0.334, 0.0005], ["Si", 0.8332, 0.6664, 0.998], ["Si", 0.8332, 0.1708, 0.0019], ["C", 0.1661, 0.6705, 0.0133], ["C", 0.333, 0.0007, 0.0135], ["C", 0.1642, 0.1664, 0.0125], ["C", 0.3343, 0.5003, 0.0142], ["C", 0.4977, 0.8321, 0.0139], ["C", 0.501, 0.3348, 0.0153], ["C", 0.6666, 0.6677, 0.0127], ["C", 0.8321, 0.0023, 0.0147], ["C", 0.6652, 0.1679, 0.0135], ["C", 0.8338, 0.5001, 0.0127], ["C", 0.9997, 0.8358, 0.0117], ["C", 0.0003, 0.3356, 0.0143], ["Si", 0.1664, 0.6679, 0.0545], ["Si", 0.3329, 0.9995, 0.0545], ["Si", 0.1658, 0.1663, 0.0544], ["Si", 0.3337, 0.5, 0.055], ["Si", 0.4993, 0.8329, 0.0549], ["Si", 0.5004, 0.3337, 0.0554], ["Si", 0.6667, 0.6667, 0.0544], ["Si", 0.8334, 0.0003, 0.0553], ["Si", 0.6662, 0.167, 0.0548], ["Si", 0.8335, 0.5001, 0.0543], ["Si", 0.0002, 0.8338, 0.0538], ["Si", 0.0001, 0.3339, 0.0551], ["C", 0.1667, 0.5, 0.0682], ["C", 0.3333, 0.8333, 0.0682], ["C", 0.1667, 1.0, 0.0682], ["C", 0.3333, 0.3333, 0.0682], ["C", 0.5, 0.6667, 0.0682], ["C", 0.5, 0.1667, 0.0682], ["C", 0.6667, 0.5, 0.0682], ["C", 0.8333, 0.8333, 0.0682], ["C", 0.6667, 1.0, 0.0682], ["C", 0.8333, 0.3333, 0.0682], ["C", 0.0, 0.6667, 0.0682], ["C", 0.0, 0.1667, 0.0682], ["Si", 0.1667, 0.5, 0.1094], ["Si", 0.3333, 0.8333, 0.1094], ["Si", 0.1667, 1.0, 0.1094], ["Si", 0.3333, 0.3333, 0.1094], ["Si", 0.5, 0.6667, 0.1094], ["Si", 0.5, 0.1667, 0.1094], ["Si", 0.6667, 0.5, 0.1094], ["Si", 0.8333, 0.8333, 0.1094], ["Si", 0.6667, 1.0, 0.1094], ["Si", 0.8333, 0.3333, 0.1094], ["Si", 0.0, 0.6667, 0.1094], ["Si", 0.0, 0.1667, 0.1094], ["C", 0.1667, 0.6667, 0.1231], ["C", 0.3333, 0.0, 0.1231], ["C", 0.1667, 0.1667, 0.1231], ["C", 0.3333, 0.5, 0.1231], ["C", 0.5, 0.8333, 0.1231], ["C", 0.5, 0.3333, 0.1231], ["C", 0.6667, 0.6667, 0.1231], ["C", 0.8333, 0.0, 0.1231], ["C", 0.6667, 0.1667, 0.1231], ["C", 0.8333, 0.5, 0.1231], ["C", 0.0, 0.8333, 0.1231], ["C", 0.0, 0.3333, 0.1231], ["Si", 0.1667, 0.6667, 0.1641], ["Si", 0.3333, 0.0, 0.1641], ["Si", 0.1667, 0.1667, 0.1641], ["Si", 0.3333, 0.5, 0.1641], ["Si", 0.5, 0.8333, 0.1641], ["Si", 0.5, 0.3333, 0.1641], ["Si", 0.6667, 0.6667, 0.1641], ["Si", 0.8333, 0.0, 0.1641], ["Si", 0.6667, 0.1667, 0.1641], ["Si", 0.8333, 0.5, 0.1641], ["Si", 0.0, 0.8333, 0.1641], ["Si", 0.0, 0.3333, 0.1641], ["C", 1.0, 0.5, 0.1776], ["C", 0.1667, 0.8333, 0.1776], ["C", 0.0, 0.0, 0.1776], ["C", 0.1667, 0.3333, 0.1776], ["C", 0.3333, 0.6667, 0.1776], ["C", 0.3333, 0.1667, 0.1776], ["C", 0.5, 0.5, 0.1776], ["C", 0.6667, 0.8333, 0.1776], ["C", 0.5, 1.0, 0.1776], ["C", 0.6667, 0.3333, 0.1776], ["C", 0.8333, 0.6667, 0.1776], ["C", 0.8333, 0.1667, 0.1776], ["Si", 1.0, 0.5, 0.2188], ["Si", 0.1667, 0.8333, 0.2188], ["Si", 0.0, 0.0, 0.2188], ["Si", 0.1667, 0.3333, 0.2188], ["Si", 0.3333, 0.6667, 0.2188], ["Si", 0.3333, 0.1667, 0.2188], ["Si", 0.5, 0.5, 0.2188], ["Si", 0.6667, 0.8333, 0.2188], ["Si", 0.5, 1.0, 0.2188], ["Si", 0.6667, 0.3333, 0.2188], ["Si", 0.8333, 0.6667, 0.2188], ["Si", 0.8333, 0.1667, 0.2188], ["C", 0.1667, 0.6667, 0.2325], ["C", 0.3333, 0.0, 0.2325], ["C", 0.1667, 0.1667, 0.2325], ["C", 0.3333, 0.5, 0.2325], ["C", 0.5, 0.8333, 0.2325], ["C", 0.5, 0.3333, 0.2325], ["C", 0.6667, 0.6667, 0.2325], ["C", 0.8333, 0.0, 0.2325], ["C", 0.6667, 0.1667, 0.2325], ["C", 0.8333, 0.5, 0.2325], ["C", 0.0, 0.8333, 0.2325], ["C", 0.0, 0.3333, 0.2325], ["H", 0.1667, 0.6667, 0.2557], ["H", 0.3333, 0.0, 0.2557], ["H", 0.1667, 0.1667, 0.2557], ["H", 0.3333, 0.5, 0.2557], ["H", 0.5, 0.8333, 0.2557], ["H", 0.5, 0.3333, 0.2557], ["H", 0.6667, 0.6667, 0.2557], ["H", 0.8333, 0.0, 0.2557], ["H", 0.6667, 0.1667, 0.2557], ["H", 0.8333, 0.5, 0.2557], ["H", 0.0, 0.8333, 0.2557], ["H", 0.0, 0.3333, 0.2557], ["O", 0.193, 0.859, 0.6295], ["O", 0.1203, 0.1974, 0.6757], ["O", 0.485, 0.8194, 0.805], ["O", 0.2457, 0.5278, 0.7379], ["O", 0.8315, 0.1615, 0.9653], ["O", 0.8918, 0.3228, 0.8341], ["Sc", 0.7704, 0.2061, 0.7343], ["O", 0.6727, 0.6025, 0.9037], ["O", 0.0839, 0.1042, 0.7931], ["O", 0.1667, 0.3578, 0.9654], ["Sc", 0.3163, 0.8642, 0.8161], ["O", 0.71, 0.8173, 0.8713], ["Sc", 0.4889, 0.568, 0.728], ["O", 0.3397, 0.7776, 0.8538], ["O", 0.9849, 0.9004, 0.7369], ["Sc", 0.4899, 0.2272, 0.7273], ["Sc", 0.7838, 0.9746, 0.6588], ["O", 0.6818, 0.8285, 0.6303], ["Sc", 0.6496, 0.9113, 0.773], ["Si", 0.4686, 0.2161, 0.8331], ["Si", 0.9532, 0.0372, 0.8146], ["O", 0.1315, 0.2381, 0.7391], ["O", 0.9911, 0.1419, 0.8457], ["O", 0.7965, 0.5101, 0.6785], ["O", 0.472, 0.5117, 0.6858], ["O", 0.9747, 0.4953, 0.6337], ["O", 0.1717, 0.9958, 0.6742], ["O", 0.2094, 0.4073, 0.7843], ["O", 0.8311, 0.2307, 0.6879], ["Sc", 0.2006, 0.6472, 0.7093], ["O", 0.4176, 0.1777, 0.8672], ["O", 0.0216, 0.4974, 0.9643], ["O", 0.3, 0.1715, 0.6312], ["O", 0.2856, 0.0305, 0.9149], ["O", 0.8722, 0.9153, 0.6895], ["O", 0.7062, 0.3565, 0.7378], ["Si", 0.8192, 0.0088, 0.9525], ["Sc", 0.1262, 0.8433, 0.7606], ["Sc", 0.5027, 0.8976, 0.9287], ["O", 0.1655, 0.4975, 0.6803], ["O", 0.3538, 0.1886, 0.9664], ["O", 0.272, 0.0739, 0.7433], ["Sc", 0.0074, 0.3206, 0.6631], ["O", 0.5, 0.9902, 0.9651], ["Si", 0.4371, 0.1518, 0.9009], ["O", 0.3132, 0.6447, 0.9654], ["O", 0.4634, 0.073, 0.8184], ["O", 0.7644, 0.9531, 0.7368], ["Sc", 0.7864, 0.2558, 0.9179], ["Sc", 0.8137, 0.0261, 0.8758], ["O", 0.9629, 0.3486, 0.751], ["Sc", 0.6943, 0.1518, 0.8157], ["Si", 0.8267, 0.8556, 0.7224], ["Si", 0.1942, 0.8622, 0.926], ["O", 0.4311, 0.7564, 0.7137], ["O", 0.0499, 0.6723, 0.7317], ["Sc", 0.8448, 0.6193, 0.922], ["Sc", 0.8245, 0.4518, 0.8546], ["O", 0.5286, 0.6886, 0.7639], ["O", 0.7979, 0.0185, 0.8054], ["Sc", 0.2865, 0.6158, 0.884], ["Si", 0.4937, 0.328, 0.9521], ["O", 0.4417, 0.3753, 0.745], ["Sc", 0.3393, 0.52, 0.6552], ["Si", 0.4835, 0.913, 0.6998], ["Si", 0.5897, 0.6751, 0.8895], ["Si", 0.0053, 0.304, 0.8551], ["Sc", 0.339, 0.6346, 0.7788], ["O", 0.5181, 0.2494, 0.6839], ["O", 0.8181, 0.435, 0.9003], ["O", 0.5008, 0.7252, 0.9113], ["O", 0.6615, 0.0283, 0.8537], ["O", 0.4628, 0.6036, 0.8646], ["O", 0.8308, 0.6556, 0.9635], ["O", 0.3435, 0.6728, 0.6313], ["O", 0.2975, 0.7975, 0.916], ["O", 0.4917, 0.4913, 0.6303], ["O", 0.8349, 0.1656, 0.6324], ["Sc", 0.8372, 0.5726, 0.7402], ["O", 0.4991, 0.474, 0.9648], ["O", 0.9077, 0.6899, 0.7799], ["O", 0.5366, 0.0542, 0.7203], ["O", 0.1322, 0.8659, 0.8075], ["O", 0.6627, 0.3386, 0.6315], ["O", 0.0605, 0.7042, 0.6726], ["O", 0.3197, 0.8688, 0.6851], ["O", 0.2612, 0.7707, 0.7748], ["O", 0.1648, 0.4931, 0.917], ["O", 0.6442, 0.3307, 0.9642], ["O", 0.857, 0.6655, 0.6312], ["Si", 0.1953, 0.8617, 0.6639], ["O", 0.3849, 0.2723, 0.8136], ["Sc", 0.1233, 0.0823, 0.7157], ["Si", 0.1549, 0.1093, 0.6513], ["O", 0.606, 0.9628, 0.6753], ["O", 0.6684, 0.1099, 0.7731], ["O", 0.9186, 0.6397, 0.8377], ["O", 0.678, 0.8631, 0.9656], ["O", 0.1779, 0.8519, 0.9622], ["Sc", 0.5895, 0.4394, 0.664], ["Sc", 0.5384, 0.8111, 0.8449], ["Sc", 0.2772, 0.2489, 0.7772], ["O", 0.906, 0.8715, 0.8242], ["O", 0.4842, 0.3053, 0.9178], ["O", 0.0086, 0.0184, 0.631], ["O", 0.9163, 0.2473, 0.8867], ["O", 0.7263, 0.6786, 0.7258], ["O", 0.9645, 0.0075, 0.9633], ["Sc", 0.6401, 0.176, 0.6612], ["O", 0.1678, 0.3526, 0.6303], ["O", 0.5689, 0.1153, 0.9086], ["Si", 0.1223, 0.3731, 0.7528], ["O", 0.1537, 0.4483, 0.8578], ["Si", 0.1708, 0.5013, 0.9507], ["Si", 0.9584, 0.759, 0.8128], ["Si", 0.9164, 0.589, 0.654], ["O", 0.7687, 0.018, 0.92], ["O", 0.5082, 0.0368, 0.631], ["O", 0.0357, 0.7769, 0.9123], ["O", 0.6458, 0.3212, 0.8337]]}, "structure_after_r2scan": {"lattice_angstrom": [[9.228, 5.328, 0.0], [-9.228, 5.328, 0.0], [0.0, 0.0, 46.035]], "sites_fractional": [["Si", 0.9966, 0.4995, 0.596], ["Si", 0.173, 0.8371, 0.5942], ["Si", 0.001, 0.0023, 0.5941], ["Si", 0.1687, 0.3389, 0.5948], ["Si", 0.3377, 0.67, 0.5962], ["Si", 0.3292, 0.1677, 0.595], ["Si", 0.5004, 0.4987, 0.5948], ["Si", 0.668, 0.8314, 0.5954], ["Si", 0.5023, 0.0055, 0.5963], ["Si", 0.6649, 0.3315, 0.5954], ["Si", 0.8367, 0.6663, 0.5953], ["Si", 0.8331, 0.1657, 0.5958], ["C", 0.1664, 0.6659, 0.5827], ["C", 0.3351, 0.0039, 0.5814], ["C", 0.1655, 0.1696, 0.5811], ["C", 0.3357, 0.5027, 0.5812], ["C", 0.5023, 0.8368, 0.5824], ["C", 0.4984, 0.3311, 0.5818], ["C", 0.6691, 0.6652, 0.5819], ["C", 0.8342, 0.0005, 0.5817], ["C", 0.6696, 0.1684, 0.5816], ["C", 0.8325, 0.4993, 0.5816], ["C", 0.0026, 0.8351, 0.5822], ["C", 0.9992, 0.3348, 0.5825], ["Si", 0.1665, 0.666, 0.5411], ["Si", 0.3341, 0.0011, 0.5406], ["Si", 0.1665, 0.1673, 0.5403], ["Si", 0.3339, 0.5006, 0.5406], ["Si", 0.5004, 0.834, 0.5412], ["Si", 0.4994, 0.3324, 0.5407], ["Si", 0.667, 0.6661, 0.5408], ["Si", 0.8332, 0.0003, 0.5407], ["Si", 0.6673, 0.1668, 0.5408], ["Si", 0.833, 0.4995, 0.5407], ["Si", 0.0002, 0.8335, 0.5407], ["Si", 0.9994, 0.3337, 0.541], ["C", 0.1667, 0.5, 0.527], ["C", 0.3333, 0.8333, 0.527], ["C", 0.1667, 1.0, 0.527], ["C", 0.3333, 0.3333, 0.527], ["C", 0.5, 0.6667, 0.527], ["C", 0.5, 0.1667, 0.527], ["C", 0.6667, 0.5, 0.527], ["C", 0.8333, 0.8333, 0.527], ["C", 0.6667, 1.0, 0.527], ["C", 0.8333, 0.3333, 0.527], ["C", 0.0, 0.6667, 0.527], ["C", 0.0, 0.1667, 0.527], ["Si", 0.1667, 0.5, 0.4859], ["Si", 0.3333, 0.8333, 0.4859], ["Si", 0.1667, 1.0, 0.4859], ["Si", 0.3333, 0.3333, 0.4859], ["Si", 0.5, 0.6667, 0.4859], ["Si", 0.5, 0.1667, 0.4859], ["Si", 0.6667, 0.5, 0.4859], ["Si", 0.8333, 0.8333, 0.4859], ["Si", 0.6667, 1.0, 0.4859], ["Si", 0.8333, 0.3333, 0.4859], ["Si", 0.0, 0.6667, 0.4859], ["Si", 0.0, 0.1667, 0.4859], ["C", 0.1667, 0.6667, 0.4722], ["C", 0.3333, 0.0, 0.4722], ["C", 0.1667, 0.1667, 0.4722], ["C", 0.3333, 0.5, 0.4722], ["C", 0.5, 0.8333, 0.4722], ["C", 0.5, 0.3333, 0.4722], ["C", 0.6667, 0.6667, 0.4722], ["C", 0.8333, 0.0, 0.4722], ["C", 0.6667, 0.1667, 0.4722], ["C", 0.8333, 0.5, 0.4722], ["C", 0.0, 0.8333, 0.4722], ["C", 0.0, 0.3333, 0.4722], ["Si", 0.1667, 0.6667, 0.4312], ["Si", 0.3333, 0.0, 0.4312], ["Si", 0.1667, 0.1667, 0.4312], ["Si", 0.3333, 0.5, 0.4312], ["Si", 0.5, 0.8333, 0.4312], ["Si", 0.5, 0.3333, 0.4312], ["Si", 0.6667, 0.6667, 0.4312], ["Si", 0.8333, 0.0, 0.4312], ["Si", 0.6667, 0.1667, 0.4312], ["Si", 0.8333, 0.5, 0.4312], ["Si", 0.0, 0.8333, 0.4312], ["Si", 0.0, 0.3333, 0.4312], ["C", 1.0, 0.5, 0.4176], ["C", 0.1667, 0.8333, 0.4176], ["C", 0.0, 0.0, 0.4176], ["C", 0.1667, 0.3333, 0.4176], ["C", 0.3333, 0.6667, 0.4176], ["C", 0.3333, 0.1667, 0.4176], ["C", 0.5, 0.5, 0.4176], ["C", 0.6667, 0.8333, 0.4176], ["C", 0.5, 1.0, 0.4176], ["C", 0.6667, 0.3333, 0.4176], ["C", 0.8333, 0.6667, 0.4176], ["C", 0.8333, 0.1667, 0.4176], ["Si", 1.0, 0.5, 0.3765], ["Si", 0.1667, 0.8333, 0.3765], ["Si", 0.0, 0.0, 0.3765], ["Si", 0.1667, 0.3333, 0.3765], ["Si", 0.3333, 0.6667, 0.3765], ["Si", 0.3333, 0.1667, 0.3765], ["Si", 0.5, 0.5, 0.3765], ["Si", 0.6667, 0.8333, 0.3765], ["Si", 0.5, 1.0, 0.3765], ["Si", 0.6667, 0.3333, 0.3765], ["Si", 0.8333, 0.6667, 0.3765], ["Si", 0.8333, 0.1667, 0.3765], ["C", 0.1667, 0.6667, 0.3628], ["C", 0.3333, 0.0, 0.3628], ["C", 0.1667, 0.1667, 0.3628], ["C", 0.3333, 0.5, 0.3628], ["C", 0.5, 0.8333, 0.3628], ["C", 0.5, 0.3333, 0.3628], ["C", 0.6667, 0.6667, 0.3628], ["C", 0.8333, 0.0, 0.3628], ["C", 0.6667, 0.1667, 0.3628], ["C", 0.8333, 0.5, 0.3628], ["C", 0.0, 0.8333, 0.3628], ["C", 0.0, 0.3333, 0.3628], ["H", 0.1667, 0.6667, 0.3396], ["H", 0.3333, 0.0, 0.3396], ["H", 0.1667, 0.1667, 0.3396], ["H", 0.3333, 0.5, 0.3396], ["H", 0.5, 0.8333, 0.3396], ["H", 0.5, 0.3333, 0.3396], ["H", 0.6667, 0.6667, 0.3396], ["H", 0.8333, 0.0, 0.3396], ["H", 0.6667, 0.1667, 0.3396], ["H", 0.8333, 0.5, 0.3396], ["H", 0.0, 0.8333, 0.3396], ["H", 0.0, 0.3333, 0.3396], ["Si", 0.0006, 0.4996, 0.0001], ["Si", 0.1675, 0.8351, 0.9978], ["Si", 0.995, 0.998, 0.9995], ["Si", 0.1657, 0.3332, 0.0007], ["Si", 0.3299, 0.6623, 0.0007], ["Si", 0.3337, 0.1655, 0.0013], ["Si", 0.498, 0.4947, 0.9999], ["Si", 0.6639, 0.8323, 0.0013], ["Si", 0.4973, 0.9964, 0.9993], ["Si", 0.6638, 0.3321, 0.0004], ["Si", 0.8331, 0.6643, 0.9983], ["Si", 0.8319, 0.1674, 0.0013], ["C", 0.1653, 0.6678, 0.0133], ["C", 0.332, 0.9981, 0.0134], ["C", 0.1638, 0.1644, 0.0126], ["C", 0.3337, 0.4979, 0.014], ["C", 0.4967, 0.8295, 0.0136], ["C", 0.4997, 0.3322, 0.0151], ["C", 0.6653, 0.6647, 0.0124], ["C", 0.8312, 0.9997, 0.0145], ["C", 0.6647, 0.1657, 0.0131], ["C", 0.8329, 0.4978, 0.0128], ["C", 0.9996, 0.8333, 0.0121], ["C", 0.9985, 0.3324, 0.0141], ["Si", 0.1663, 0.6674, 0.0544], ["Si", 0.3329, 0.9991, 0.0544], ["Si", 0.1658, 0.166, 0.0544], ["Si", 0.3339, 0.4997, 0.0548], ["Si", 0.4989, 0.8322, 0.0547], ["Si", 0.5002, 0.3333, 0.0552], ["Si", 0.6662, 0.666, 0.0542], ["Si", 0.8331, 1.0, 0.0551], ["Si", 0.6661, 0.1666, 0.0545], ["Si", 0.8334, 0.4995, 0.0543], ["Si", 0.0002, 0.8334, 0.0538], ["Si", 0.9995, 0.3332, 0.0549], ["C", 0.1667, 0.5, 0.0682], ["C", 0.3333, 0.8333, 0.0682], ["C", 0.1667, 1.0, 0.0682], ["C", 0.3333, 0.3333, 0.0682], ["C", 0.5, 0.6667, 0.0682], ["C", 0.5, 0.1667, 0.0682], ["C", 0.6667, 0.5, 0.0682], ["C", 0.8333, 0.8333, 0.0682], ["C", 0.6667, 1.0, 0.0682], ["C", 0.8333, 0.3333, 0.0682], ["C", 0.0, 0.6667, 0.0682], ["C", 0.0, 0.1667, 0.0682], ["Si", 0.1667, 0.5, 0.1094], ["Si", 0.3333, 0.8333, 0.1094], ["Si", 0.1667, 1.0, 0.1094], ["Si", 0.3333, 0.3333, 0.1094], ["Si", 0.5, 0.6667, 0.1094], ["Si", 0.5, 0.1667, 0.1094], ["Si", 0.6667, 0.5, 0.1094], ["Si", 0.8333, 0.8333, 0.1094], ["Si", 0.6667, 1.0, 0.1094], ["Si", 0.8333, 0.3333, 0.1094], ["Si", 0.0, 0.6667, 0.1094], ["Si", 0.0, 0.1667, 0.1094], ["C", 0.1667, 0.6667, 0.1231], ["C", 0.3333, 0.0, 0.1231], ["C", 0.1667, 0.1667, 0.1231], ["C", 0.3333, 0.5, 0.1231], ["C", 0.5, 0.8333, 0.1231], ["C", 0.5, 0.3333, 0.1231], ["C", 0.6667, 0.6667, 0.1231], ["C", 0.8333, 0.0, 0.1231], ["C", 0.6667, 0.1667, 0.1231], ["C", 0.8333, 0.5, 0.1231], ["C", 0.0, 0.8333, 0.1231], ["C", 0.0, 0.3333, 0.1231], ["Si", 0.1667, 0.6667, 0.1641], ["Si", 0.3333, 0.0, 0.1641], ["Si", 0.1667, 0.1667, 0.1641], ["Si", 0.3333, 0.5, 0.1641], ["Si", 0.5, 0.8333, 0.1641], ["Si", 0.5, 0.3333, 0.1641], ["Si", 0.6667, 0.6667, 0.1641], ["Si", 0.8333, 0.0, 0.1641], ["Si", 0.6667, 0.1667, 0.1641], ["Si", 0.8333, 0.5, 0.1641], ["Si", 0.0, 0.8333, 0.1641], ["Si", 0.0, 0.3333, 0.1641], ["C", 1.0, 0.5, 0.1776], ["C", 0.1667, 0.8333, 0.1776], ["C", 0.0, 0.0, 0.1776], ["C", 0.1667, 0.3333, 0.1776], ["C", 0.3333, 0.6667, 0.1776], ["C", 0.3333, 0.1667, 0.1776], ["C", 0.5, 0.5, 0.1776], ["C", 0.6667, 0.8333, 0.1776], ["C", 0.5, 1.0, 0.1776], ["C", 0.6667, 0.3333, 0.1776], ["C", 0.8333, 0.6667, 0.1776], ["C", 0.8333, 0.1667, 0.1776], ["Si", 1.0, 0.5, 0.2188], ["Si", 0.1667, 0.8333, 0.2188], ["Si", 0.0, 0.0, 0.2188], ["Si", 0.1667, 0.3333, 0.2188], ["Si", 0.3333, 0.6667, 0.2188], ["Si", 0.3333, 0.1667, 0.2188], ["Si", 0.5, 0.5, 0.2188], ["Si", 0.6667, 0.8333, 0.2188], ["Si", 0.5, 1.0, 0.2188], ["Si", 0.6667, 0.3333, 0.2188], ["Si", 0.8333, 0.6667, 0.2188], ["Si", 0.8333, 0.1667, 0.2188], ["C", 0.1667, 0.6667, 0.2325], ["C", 0.3333, 0.0, 0.2325], ["C", 0.1667, 0.1667, 0.2325], ["C", 0.3333, 0.5, 0.2325], ["C", 0.5, 0.8333, 0.2325], ["C", 0.5, 0.3333, 0.2325], ["C", 0.6667, 0.6667, 0.2325], ["C", 0.8333, 0.0, 0.2325], ["C", 0.6667, 0.1667, 0.2325], ["C", 0.8333, 0.5, 0.2325], ["C", 0.0, 0.8333, 0.2325], ["C", 0.0, 0.3333, 0.2325], ["H", 0.1667, 0.6667, 0.2557], ["H", 0.3333, 0.0, 0.2557], ["H", 0.1667, 0.1667, 0.2557], ["H", 0.3333, 0.5, 0.2557], ["H", 0.5, 0.8333, 0.2557], ["H", 0.5, 0.3333, 0.2557], ["H", 0.6667, 0.6667, 0.2557], ["H", 0.8333, 0.0, 0.2557], ["H", 0.6667, 0.1667, 0.2557], ["H", 0.8333, 0.5, 0.2557], ["H", 0.0, 0.8333, 0.2557], ["H", 0.0, 0.3333, 0.2557], ["O", 0.1933, 0.8514, 0.6294], ["O", 0.1181, 0.1848, 0.6757], ["O", 0.4935, 0.793, 0.8063], ["O", 0.25, 0.5111, 0.7383], ["O", 0.8302, 0.1533, 0.9644], ["O", 0.9022, 0.3053, 0.8323], ["Sc", 0.777, 0.1867, 0.7339], ["O", 0.6717, 0.5772, 0.9083], ["O", 0.0949, 0.0708, 0.7911], ["O", 0.1638, 0.3531, 0.9655], ["Sc", 0.3246, 0.8396, 0.8175], ["O", 0.7163, 0.79, 0.8743], ["Sc", 0.4933, 0.5486, 0.7275], ["O", 0.3504, 0.7539, 0.855], ["O", 0.9903, 0.883, 0.736], ["Sc", 0.4998, 0.2106, 0.7269], ["Sc", 0.7914, 0.9686, 0.659], ["O", 0.6862, 0.8273, 0.63], ["Sc", 0.6522, 0.8929, 0.7724], ["Si", 0.4759, 0.1911, 0.8337], ["Si", 0.9646, 0.0188, 0.8128], ["O", 0.1443, 0.2235, 0.7385], ["O", 0.005, 0.1259, 0.8433], ["O", 0.7962, 0.4965, 0.6776], ["O", 0.4723, 0.4974, 0.6854], ["O", 0.9763, 0.4923, 0.6331], ["O", 0.177, 0.9886, 0.6737], ["O", 0.2168, 0.3846, 0.7842], ["O", 0.8349, 0.2113, 0.688], ["Sc", 0.2057, 0.6339, 0.7103], ["O", 0.417, 0.1579, 0.8671], ["O", 0.02, 0.4962, 0.9641], ["O", 0.3014, 0.168, 0.631], ["O", 0.2797, 0.0137, 0.9142], ["O", 0.8714, 0.8935, 0.6886], ["O", 0.7168, 0.3405, 0.7368], ["Si", 0.8219, 0.0007, 0.9524], ["Sc", 0.1315, 0.8281, 0.7622], ["Sc", 0.4978, 0.8773, 0.9303], ["O", 0.1675, 0.489, 0.6804], ["O", 0.3523, 0.1826, 0.9662], ["O", 0.2784, 0.057, 0.743], ["Sc", 0.012, 0.3114, 0.6632], ["O", 0.4983, 0.9857, 0.9647], ["Si", 0.4353, 0.1333, 0.9011], ["O", 0.3114, 0.64, 0.965], ["O", 0.4732, 0.0462, 0.8207], ["O", 0.7681, 0.9343, 0.7363], ["Sc", 0.7867, 0.2262, 0.9156], ["Sc", 0.8349, 1.0, 0.8752], ["O", 0.9691, 0.3249, 0.7512], ["Sc", 0.7048, 0.1292, 0.8157], ["Si", 0.8312, 0.8377, 0.7217], ["Si", 0.1915, 0.8469, 0.9264], ["O", 0.4337, 0.7392, 0.7114], ["O", 0.0547, 0.6577, 0.7329], ["Sc", 0.8474, 0.5913, 0.9247], ["Sc", 0.832, 0.4274, 0.8551], ["O", 0.5295, 0.6735, 0.7624], ["O", 0.8152, 0.007, 0.8019], ["Sc", 0.2916, 0.5916, 0.8845], ["Si", 0.4921, 0.3211, 0.9516], ["O", 0.4515, 0.3583, 0.7447], ["Sc", 0.344, 0.5174, 0.6551], ["Si", 0.4865, 0.8982, 0.6986], ["Si", 0.593, 0.6513, 0.8928], ["Si", 0.0137, 0.2836, 0.8533], ["Sc", 0.3439, 0.6143, 0.7794], ["O", 0.5234, 0.2367, 0.6837], ["O", 0.8199, 0.4091, 0.9002], ["O", 0.5018, 0.7074, 0.9124], ["O", 0.6833, 0.0011, 0.8524], ["O", 0.4693, 0.5765, 0.8672], ["O", 0.8347, 0.6546, 0.9638], ["O", 0.3439, 0.668, 0.6312], ["O", 0.2967, 0.784, 0.9167], ["O", 0.4938, 0.4881, 0.6301], ["O", 0.8347, 0.1613, 0.6322], ["Sc", 0.8421, 0.5566, 0.7408], ["O", 0.4936, 0.4661, 0.9642], ["O", 0.9129, 0.6772, 0.7807], ["O", 0.5416, 0.0362, 0.7201], ["O", 0.1369, 0.837, 0.8099], ["O", 0.6621, 0.3307, 0.6309], ["O", 0.059, 0.6978, 0.6727], ["O", 0.322, 0.8576, 0.6847], ["O", 0.2718, 0.7557, 0.7752], ["O", 0.1579, 0.4809, 0.9171], ["O", 0.6442, 0.3303, 0.964], ["O", 0.8566, 0.6602, 0.6311], ["Si", 0.1975, 0.8516, 0.6638], ["O", 0.3977, 0.2458, 0.812], ["Sc", 0.1305, 0.0646, 0.7155], ["Si", 0.1565, 0.101, 0.6511], ["O", 0.6077, 0.9513, 0.6739], ["O", 0.6681, 0.0893, 0.7731], ["O", 0.9126, 0.6149, 0.8382], ["O", 0.6765, 0.8586, 0.9653], ["O", 0.1756, 0.844, 0.9624], ["Sc", 0.5888, 0.4259, 0.6632], ["Sc", 0.548, 0.7838, 0.8464], ["Sc", 0.2876, 0.228, 0.7761], ["O", 0.9117, 0.8548, 0.8251], ["O", 0.4816, 0.2875, 0.9175], ["O", 0.0104, 0.0134, 0.6308], ["O", 0.9207, 0.2231, 0.8842], ["O", 0.7311, 0.6607, 0.7258], ["O", 0.966, 0.0003, 0.9636], ["Sc", 0.645, 0.166, 0.66], ["O", 0.1704, 0.3491, 0.6304], ["O", 0.5653, 0.0933, 0.9078], ["Si", 0.13, 0.3537, 0.7528], ["O", 0.1612, 0.4288, 0.8571], ["Si", 0.167, 0.4955, 0.9508], ["Si", 0.9616, 0.7389, 0.8141], ["Si", 0.9168, 0.5831, 0.6536], ["O", 0.7808, 0.007, 0.9191], ["O", 0.507, 0.0304, 0.6307], ["O", 0.0326, 0.7551, 0.9128], ["O", 0.6528, 0.2949, 0.835]]}, "definitions": "The barrier for holes is the channel's valence edge less the insulator's, and that for electrons is the insulator's conduction edge less the channel's. By our own rule, the glass's valence edge passes over one filled level for every 20 anions, which in oxides usually puts it 0.2 to 0.7 eV under the highest, and with nitrogen can put it further. Its conduction edge passes over up to as many empty levels that are spread over fewer than ten atoms.", "run_times": ["r²SCAN and HSE06 on the channel's crystal (8 atoms): 8 s on 16 vCPUs (Intel Xeon).", "melt, quench and vibrations of the glass with PET-MAD, 6 runs (108 atoms): 976 to 2,361 s each on 4 vCPUs (AMD EPYC, Intel Xeon).", "r²SCAN relaxation of the glass in the DFT code, 6 runs (108 atoms): 105 to 557 s each on 16 vCPUs (AMD EPYC, Intel Xeon).", "levels of the glass in the DFT code, once with HSE06 and twice with dielectric-dependent PBE0, 6 runs (108 atoms): 223 to 431 s each on 16 vCPUs (AMD EPYC).", "melt and quench of the insulator on the channel with PET-MAD, 10 runs (288 atoms): 1,111 to 1,510 s each on 16 vCPUs (AMD EPYC).", "r²SCAN relaxation of the stack in the DFT code, 10 runs (384 atoms): 168 to 946 s each on 16 vCPUs (AMD EPYC, Intel Xeon)."]}